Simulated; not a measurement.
{"material": "amorphous Si₇₇Al₁₆Ti₇ oxide", "family": "silicate glasses and oxynitrides", "design": {"base": "Si", "second": "Ti", "second_percent": 7, "third": "Al", "third_percent": 16, "fourth": null, "fourth_percent": 0, "nitrogen": 0}, "nominal_atomic_percent": {"Al": 5.48, "O": 65.75, "Si": 26.37, "Ti": 2.4}, "method": "The learned potential PET-MAD-S 1.6 cooled 6 melts of about 101 atoms (starting temperature 3900 to 4500 K) at 86 to 99 K/ps, with its pressure corrected to DFT's, to 45% of their starting temperature, and then to 300 K in a few ps. r²SCAN+rVV10 then relaxed each glass's atoms and volume at 0 K. Springs kept the hot anions from pairing. So fast a quench leaves more disorder than a real glass has, and the composition may really crystallise or unmix. VASP then calculated the cells in r²SCAN+rVV10 at one k-point, without spin. A cell counts as relaxed if no force is over 0.15 eV/Å. A learned potential proposes how the ions follow a strain or a field, and directions in which it slides are pinned. That can leave one cell's modulus a fifth too high. The moduli are Voigt's averages, an upper bound. Neighbours are counted within 1.32 times the cation's usual distance to its three nearest anions, and their means are over the cations. The mean bond length averages each kind of bond's median. The formation energy is from the elements' crystals and molecules, whose runs had their own cutoff and k-meshes, with no correction. The electrons' responses are plain r²SCAN's. The spectrum is of independent electrons on a finer mesh, with the empty bands raised by HSE06's shift. Tauc's line is fitted where α is 30,000 to 200,000 per cm, and no gap is given where it ends well below the cells' lowest transitions. The index is at 633 nm, from ε∞ in a finite field, with that spectrum's dispersion.", "check_against_measurements": {"summary": "Against measurements on dense films and bulk glasses of oxides and oxynitrides, this method's mean error, and its root-mean-square error in a change, were: density 1% low and 5% (45 cases); Young's modulus 18% low and 21% (29 cases); index 1% high and 3% (34 cases); dielectric constant κ 3% low and 37% (76 cases); Tauc gap 13% low and 23% (31 cases, and 1 with no value). Over amorphous materials of all sorts, they were 1% high and 2% for 50 bond lengths, and 1% high and 13% for 53 coordination numbers. No formation energy or thermal conductivity was compared.", "properties": {"density": {"bar": "met", "least_change_taken_as_resolved": "12%"}, "Young's modulus": {"bar": "missed, with an error in a change of 21% (23% among films), against a bar of 11% and 64% for predicting no change", "least_change_taken_as_resolved": "26%"}, "refractive index": {"bar": "missed, with an error in a change of 4.1% among films, against a bar of 3.5% and 19% for predicting no change", "least_change_taken_as_resolved": "7%"}, "dielectric constant κ": {"bar": "missed, with an error in a change of 37% (45% among films), against a bar of 15% and 90% for predicting no change", "least_change_taken_as_resolved": "57%"}, "Tauc gap": {"bar": "missed, with an error in a change of 23%, against a bar of 9% and 39% for predicting no change", "least_change_taken_as_resolved": "26%"}, "mean bond length": {"bar": "missed, with an error in a change of 2.7% among films, against a bar of 2% and 22% for predicting no change", "least_change_taken_as_resolved": "4%"}, "mean coordination number": {"bar": "missed, with an error in a change of 13% (15% among films), against a bar of 10% and 69% for predicting no change", "least_change_taken_as_resolved": "17%"}}}, "density_g_per_cm3": {"mean": 2.296, "standard_error": 0.069, "cells": 6}, "youngs_modulus_gpa": {"mean": 68.154, "standard_error": 3.32, "cells": 6}, "refractive_index": {"mean": 1.503, "standard_error": 0.02, "cells": 4}, "static_dielectric_constant": {"mean": 4.312, "standard_error": 0.205, "cells": 4}, "mean_coordination": {"mean": 4.039, "standard_error": 0.015, "cells": 6}, "mean_bond_length_angstrom": {"mean": 1.657, "standard_error": 0.003, "cells": 6}, "formation_energy_ev_per_atom": {"mean": -2.988, "standard_error": 0.003, "cells": 6}, "reuss_lower_bound_on_youngs_modulus_gpa": 62.182, "neighbours": {"Al": {"O": {"number": 4.0, "median_distance_angstrom": 1.753}}, "O": {"Al": {"number": 0.343, "median_distance_angstrom": 1.753}, "Si": {"number": 1.599, "median_distance_angstrom": 1.62}, "Ti": {"number": 0.164, "median_distance_angstrom": 1.823}}, "Si": {"O": {"number": 3.994, "median_distance_angstrom": 1.62}}, "Ti": {"O": {"number": 4.643, "median_distance_angstrom": 1.823}}}, "notes_on_the_results": {"remarks": ["HSE06's highest filled and lowest empty levels at Γ, which may be a defect's, lie 5.39, 4.55, 4.45, 4.05 eV apart in the cells. It puts the six levels on each side of the gap 1.35 eV further apart, on average, than r²SCAN does.", "No Tauc gap is given, since the fitted line ends below the cells' lowest transitions.", "The cells' own indices are 1.491, 1.450, 1.523, 1.545, and those cells' mean density is 2.244 g/cm³."]}, "run_times": ["melt and quench on the learned potential PET-MAD-S 1.6 (with VASP's single points, to correct its pressure), 6 runs (97 to 102 atoms): 7,394 to 8,095 s each on 4 vCPUs (AMD EPYC).", "r²SCAN+rVV10 relaxation in VASP, 6 runs (97 to 102 atoms): 190 to 1,522 s each on 16 vCPUs (AMD EPYC).", "r²SCAN response to a field in VASP, 4 runs (97 to 102 atoms): 863 to 1,554 s each on 16 vCPUs (AMD EPYC).", "r²SCAN response to a field in VASP (again, by damped steps, as the Born charges had missed their sum rule), 4 runs (97 to 102 atoms): 964 to 1,747 s each on 16 vCPUs (AMD EPYC, Intel Xeon).", "r²SCAN+rVV10 force constants in VASP, 4 runs (97 to 102 atoms): 577 to 1,564 s each on 16 vCPUs (AMD EPYC, Intel Xeon).", "r²SCAN+rVV10 elastic constants in VASP, 6 runs (97 to 102 atoms): 450 to 1,204 s each on 16 vCPUs (AMD EPYC, Intel Xeon).", "HSE06 levels in VASP, 4 runs (97 to 102 atoms): 97 to 168 s each on 16 vCPUs (AMD EPYC, Intel Xeon).", "r²SCAN optical spectrum in VASP, 4 runs (97 to 102 atoms): 394 to 768 s each on 16 vCPUs (AMD EPYC, Intel Xeon)."]}